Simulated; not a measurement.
{"formula": "YTaON2", "space_group": "P-1", "property": "Bader charges", "method": {"name": "r²SCAN, with Bader's analysis of the density", "program": "our DFT code", "known_error": "In our tests on over 100 crystals, our DFT code's and VASP's mean charges of an element differed by 0.01 e in the median, and by about 0.3 e at most, in perchlorates, where our DFT code's match a calculation with all the electrons."}, "notes": ["Sites are numbered by element in the order of the structure's list, and are given only where an element's atoms differ by 0.05 e or more.", "A Bader charge is not an oxidation state: in a salt it's usually smaller, and in an alloy it also counts how the atoms share the space.", "Our own script averages the atoms' charges, and gives any maximum of the density on a bond between two like atoms of a non-metal or metalloid to those atoms.", "The values leave out spin–orbit coupling.", "The remaining notes are on the crystal's structure and ground state.", "The gap in r²SCAN is typically 20 to 30% too narrow, by our tests."], "values": {"mean_charges_e": {"Y": 2.14, "Ta": 2.71, "O": -1.41, "N": -1.72}, "charges_of_unlike_sites_e": {"Y1": 2.1, "Y2": 2.15, "Y3": 2.14, "Y4": 2.16}, "mean_basin_volumes_Å3": {"Y": 12.6, "Ta": 9.5, "O": 12.4, "N": 13.6}}, "structure": {"cell": {"a": 7.886, "b": 7.895, "c": 7.917, "alpha": 89.99, "beta": 88.04, "gamma": 89.89}, "sites": [["Y", "2i", 0.0181, 0.2506, 0.0371], ["Y", "2i", 0.0334, 0.2457, 0.518], ["Y", "2i", 0.4542, 0.7471, 0.9813], ["Y", "2i", 0.4762, 0.7509, 0.4709], ["Ta", "2i", 0.2359, 0.4941, 0.7556], ["Ta", "2i", 0.2492, 0.4884, 0.2593], ["Ta", "2i", 0.2551, 0.0142, 0.7544], ["Ta", "2i", 0.2623, 0.0086, 0.2415], ["O", "2i", 0.0008, 0.9347, 0.7044], ["O", "2i", 0.2136, 0.7503, 0.325], ["O", "2i", 0.3262, 0.7459, 0.7172], ["O", "2i", 0.4988, 0.5656, 0.2031], ["N", "2i", -0.0002, 0.5564, 0.7015], ["N", "2i", 0.1762, 0.2488, 0.7844], ["N", "2i", 0.1997, 0.9401, 0.003], ["N", "2i", 0.2097, 0.556, 0.9989], ["N", "2i", 0.2893, 0.0455, 0.5021], ["N", "2i", 0.292, 0.2508, 0.1866], ["N", "2i", 0.3048, 0.4498, 0.4993], ["N", "2i", 0.4987, 0.0568, 0.7977]], "relaxed_in": "r²SCAN", "starting_structure": "a calculated one from the Open Quantum Materials Database"}, "ground_state": {"method": "r²SCAN", "program": "our DFT code", "energy_above_hull_meV_per_atom": 14, "magnetic_order": "none"}, "notes_on_the_results": {"notes": ["The remaining notes are on the crystal's structure and ground state.", "Another structure of this formula, one built by analogy with a form of LaTaON₂, in space group P1, lies 11 meV per atom below the crystal."]}, "run_times": {"this_property": ["Our DFT code, r²SCAN single point with Bader charges (40 atoms, 90 k-points): 38 s on 16 vCPUs (Intel Xeon)."]}}